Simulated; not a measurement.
{"formula": "Sc4Np4O11", "space_group": "Pm", "property": "relaxed structure and formation energy", "method": {"name": "r²SCAN+U (U = 1 eV on Np)", "program": "dft", "known_error": "On 18 oxides and halides of Np and Pu in our tests, each left out of the fit of its elements' energies, it missed measured formation enthalpies by 0.04 eV per atom on average, but, partly against estimated enthalpies, it put some halides 0.05 to 0.27 too low."}, "notes": ["The values with spin–orbit coupling rest on a further run, with no atom moved and the spins started along c. All the others leave it out.", "The hull is built from a list of measured and predicted phases of these elements, in the same method. Most of those were relaxed by a learned potential and then loosely by DFT, which in a few left the potential's cell as it was.", "The energies of the metals with a U, and of O₂, F₂ and Cl₂, each have a shift that is fitted to measured formation enthalpies.", "A label such as Sc1 counts that element's sites, in the structure's order.", "The formation energy is relative to hcp Sc (ferromagnetic in r²SCAN, unlike the real metal; the moments lower that metal by about 40 meV per Sc atom), Np's fitted energy and O₂'s fitted energy.", "Our list of phases has no other structure of this formula, so none was compared.", "The moments on neptunium are the spins alone, without the orbital moment, which opposes the spin and is usually as large or larger. The real moments on neptunium, and their order, may be quite different, or they may vanish.", "Neptunium has no stable isotope, so this crystal is radioactive.", "Its gap is called direct or indirect in the zone of the magnetic cell, which is twice as large as the crystal's primitive cell and folds its bands.", "The formation energy isn't corrected for spin–orbit coupling.", "In our tests on NpO₂ and PuO₂, the gap in r²SCAN+U was 0.9 to 1.4 eV too narrow (against the measured gaps in McCleskey et al., J. Appl. Phys. 113, 013515, 2013).", "r²SCAN+U can choose the wrong magnetic order, or give one to a crystal that really has none."], "caution": "Some of these results are doubtful; see the notes after them.", "structure": {"cell": {"a": 5.6, "b": 7.995, "c": 5.798, "beta": 90.17}, "sites": [["Sc", "2c", 0, 0.2498, 0], ["Sc", "2c", 0.4986, 0.2505, 0.4996], ["Np", "1a", 0.0079, 0, 0.5515], ["Np", "1a", 0.491, 0, 0.0504], ["Np", "1b", 0.5254, 0.5, 0.9486], ["Np", "1b", 0.9924, 0.5, 0.4522], ["O", "1a", 0.5996, 0, 0.4642], ["O", "1a", 0.8956, 0, 0.9621], ["O", "1b", 0.3983, 0.5, 0.5333], ["O", "2c", 0.1894, 0.2011, 0.3044], ["O", "2c", 0.3048, 0.1987, 0.8055], ["O", "2c", 0.6911, 0.2984, 0.1932], ["O", "2c", 0.8061, 0.2996, 0.6932]], "relaxed_in": "r²SCAN+U (U = 1 eV on Np)", "before_relaxation": {"source": "a calculated one from the Open Quantum Materials Database", "space_group": "Pm", "cell": {"a": 5.604, "b": 7.987, "c": 5.804, "beta": 90.02}, "sites": [["Sc", "2c", 0, 0.2511, 0], ["Sc", "2c", 0.5001, 0.2507, 0.5001], ["Np", "1a", 0.0102, 0, 0.5529], ["Np", "1a", 0.4893, 0, 0.0521], ["Np", "1b", 0.5209, 0.5, 0.9488], ["Np", "1b", 0.9906, 0.5, 0.4516], ["O", "1a", 0.6006, 0, 0.4643], ["O", "1a", 0.8984, 0, 0.964], ["O", "1b", 0.4021, 0.5, 0.5348], ["O", "2c", 0.1937, 0.2015, 0.3017], ["O", "2c", 0.3044, 0.1998, 0.8043], ["O", "2c", 0.6959, 0.3004, 0.1966], ["O", "2c", 0.8055, 0.2987, 0.6954]]}}, "values": {"formation_energy_eV_per_atom": -3.553, "energy_above_hull_meV_per_atom": 56, "band_gap_eV": 0.73, "gap_is_direct": true, "least_direct_gap_eV": 0.73, "density_g_per_cm3": 8.34, "volume_Å3_per_atom": 13.66, "magnetic_order": "antiferromagnetic", "kind_of_order_is_decided_in_this_method": true, "net_moment_μB_per_formula_unit": 0.0, "band_gap_with_spin_orbit_eV": 0.71, "dimensions_of_bonding": 3, "is_polar": true, "nearest_neighbours_Å": {"Sc–O": 2.08, "Np–O": 2.32}, "neighbours": {"Sc1": "5 O (3 at 2.09, 1 at 2.10 and 1 at 2.12 Å) and 6 Np at 3.28 to 3.57 Å [ScO₅ square pyramid]", "Sc2": "6 O at 2.08 to 2.12 Å [ScO₆ octahedron]", "Np1 and Np2": "8 O at 2.32 to 2.77 Å [more O from 3.35 Å]", "Np3": "7 O at 2.34 to 2.83 Å and 6 Sc (2 at 3.28, 2 at 3.34 and 2 at 3.57 Å)", "Np4": "7 O (1 at 2.32, 2 at 2.37 and 4 at 2.77 Å) and 2 Sc at 3.30 Å [1 more O at 3.36 Å]", "O1, O2 and O3": "2 Sc at 2.08 to 2.09 Å (145 to 147° apart) and 2 Np at 2.32 to 2.51 Å", "O4, O5, O6 and O7": "2 Sc at 2.09 to 2.12 Å (146 to 147° apart) and 3 Np (1 at 2.34 to 2.38 and 2 at 2.69 to 2.83 Å)"}, "shortest_distances_of_other_pairs_Å": {"Np–Np": 3.9, "Sc–Sc": 3.99}, "lowest_mixture_of_other_formulas": [{"formula": "ScNpO3", "space_group": "Pnma", "share_of_atoms": 0.877, "formation_energy_eV_per_atom": -3.719, "structure_is_from": "OQMD"}, {"formula": "Sc2O3", "space_group": "Ia-3", "share_of_atoms": 0.088, "formation_energy_eV_per_atom": -3.946, "structure_is_from": "the Materials Project"}, {"formula": "Np", "share_of_atoms": 0.035}], "energy_above_that_mixture_meV_per_atom": 56}, "notes_on_the_results": {"notes": ["DFT reaches this structure both by itself and after a learned potential has taken the relaxation's first steps. No distortion of lower symmetry was looked for, except any that an order of spins or orbitals brings, so the crystal may be unstable against one.", "Through its 5 O, Sc1 shares a face with 1 Np, edges with 4 Np, and corners with 5 Sc (Sc–O–Sc 145 to 147°) and 3 Np. Through its 6 O, Sc2 shares faces with 2 Np, edges with 4 Np, and corners with 6 Sc (Sc–O–Sc 146 to 147°) and 2 Np. Through their 8 O, Np1 and Np2 each share faces with 2 Sc, edges with 4 Sc and 4 Np, and corners with 2 Sc and 6 Np. Through its 7 O, Np3 shares faces with 2 Sc, edges with 2 Sc and 4 Np, and corners with 4 Sc and 5 Np. Through its 7 O, Np4 shares edges with 6 Sc and 4 Np, and corners with 2 Sc and 5 Np.", "The lowest calculated mixture of competing phases rests on the fitted energy of Np, with which that metal's compounds can be off by 1 eV for each of its atoms. Alloys and other metal-rich compounds of Np are left out in r²SCAN+U, and one of them might lower the mixture.", "Occupations of the f shells' natural orbitals, out of 1 for each spin, with U = 1 eV on Np: Np1, majority 0.99 × 2, 0.98, 0.97, 0.04, 0.03 × 2 and minority 0.04, 0.03 × 2, 0.02 × 3, 0.01; Np2, majority 0.99 × 2, 0.97 × 2, 0.05, 0.03 × 2 and minority 0.04, 0.03 × 2, 0.02 × 3, 0.01; Np3, majority 0.99 × 3, 0.96, 0.06, 0.04, 0.03 and minority 0.04, 0.03, 0.02 × 2, 0.01 × 3; Np4, majority 0.99, 0.98, 0.97 × 2, 0.06, 0.04, 0.03 and minority 0.04, 0.03 × 2, 0.02 × 2, 0.01 × 2. These 5f orbitals are found without spin–orbit coupling, which would mix them, so the real states are combinations of them.", "The electrons with a U may settle in several states, and this is the lowest that a search found in this cell."]}, "run_times": {"relaxation_and_ground_state": ["The learned potential PET-OMat, first guess at the structure, which DFT may not use (19 atoms): 9 s on 4 vCPUs (Intel Xeon).", "r²SCAN+U single point, 4 runs (19 atoms, 36 k-points, spin-polarised): 3.1 to 3.5 min each on 4 vCPUs (Intel Xeon), summing to 13 min.", "r²SCAN+U single point, 47 runs (spin-polarised): from 23 s (38 atoms, 12 k-points, light settings) to 6.0 min (19 atoms, 192 k-points) on 16 vCPUs, summing to 96 min.", "r²SCAN+U search for the lowest filling of the orbitals, 3 runs (spin-polarised, light settings): from 1.9 min (38 atoms, 6 k-points) to 3.2 min (19 atoms, 12 k-points) on 4 vCPUs (Intel Xeon), summing to 8.1 min.", "r²SCAN+U relaxation, 4 runs (spin-polarised): from 2.2 min (19 atoms, 36 k-points, 5 steps) to 17 min (38 atoms, 90 k-points, 6 steps) on 16 vCPUs (Intel Xeon), summing to 33 min.", "r²SCAN+U single point with band energies, 4 runs (38 atoms, spin-polarised): from 3.1 min (24 k-points, bands at 12 k-points) to 15 min (90 k-points, bands at 112 k-points) on 16 vCPUs (Intel Xeon), summing to 28 min.", "r²SCAN+U+SOC single point with band energies (38 atoms, 24 k-points, bands at 12 k-points): 14 min on 16 vCPUs (AMD EPYC).", "Together these used 47 vCPU-hours."]}}